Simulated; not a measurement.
{"formula": "La6Pd13Zn4", "space_group": "Im-3m", "property": "dilute substitutional solute", "of": {"solute": "Pt"}, "method": {"name": "r²SCAN supercell, relaxed in a fixed cell and corrected for its strain", "program": "dft", "known_error": "In pure non-magnetic metals, plain r²SCAN missed 22 measured heats of solution by 0.13 eV on average and up to 0.5, 32 changes of volume by 0.6 Å³ and up to 3.8, with transition metals' the worst, and 18 bindings with a vacancy by 0.07 eV and up to 0.2, and all three heats at saturation were 0.3 to 0.7 eV too high; no compound was checked."}, "notes": ["One atom of Pt took the place of one of Pd or Zn or La in a supercell of 69 atoms that repeats every 9.7 Å, and the atoms were relaxed in the fixed cell. Each of four unlike sites was calculated.", "An element's sites are numbered in the order in which the structure lists them."], "structure": {"cell": {"a": 9.713}, "sites": [["La", "12e", 0.3046, 0, 0], ["Pd", "2a", 0, 0, 0], ["Pd", "24h", 0, 0.3286, 0.3286], ["Zn", "8c", 0.25, 0.25, 0.25]], "relaxed_in": "r²SCAN", "starting_structure": "a calculated one from the Materials Project"}, "values": {"replaces": "Pd", "site": ["Pd", "2a", 0, 0, 0], "heat_of_solution_from_its_element_eV": -2.04, "chemical_potential_of_the_replaced_atom_for_that_heat_from_its_element_eV": -0.99, "heat_of_solution_at_saturation_eV": -0.51, "change_of_volume_Å3_per_solute_atom": -0.3}, "ground_state": {"method": "r²SCAN", "program": "dft", "energy_above_hull_meV_per_atom": 0, "magnetic_order": "none"}, "notes_on_the_results": {"notes": ["Its heat of solution on Pd1 is −2.04 eV, counted from fcc Pt (space group Fm-3m), so dissolving it gives off heat. That is for the growth of the host that favours the solute most, with a chemical potential, counted from the element at 0 K, of −0.99 eV for Pd, in equilibrium with solid LaPd from the Materials Project and solid LaPdZn from the Materials Project. The heat would be −1.44 eV on Pd2, −0.58 eV on Zn and 1.18 eV on La, in the growth that favours each. So those differences needn't be site preferences. The Pt prefers the site of Pd1 to that of Zn by 1.61 eV where the host is grown poorest in Pd, the site of Pd1 to that of Zn by 1.27 eV where it is poorest in Zn, and the site of Pd1 to that of Zn by 1.34 eV where it is poorest in La. At saturation the heat on Pd1 is −0.51 eV, with chemical potentials, counted from the elements at 0 K, of −1.26 eV for Pt and −0.72 eV for Pd, in equilibrium with solid La₄Pd₁₂Zn (structure by analogy), solid LaPd₃Zn₂ (structure by analogy) and solid LaPt from the Materials Project. That heat depends on how stable solid La₄Pd₁₂Zn and solid LaPd₃Zn₂ really are, for which only a predicted structure was used. With little or no cost even then, it may dissolve far beyond the dilute limit, or form a compound that isn't listed.", "With the Pt on Pd1, relaxing moves the nearest atoms: 6 La by 0.01 Å inwards. The Pt stays on the site, and as nearest neighbours has 6 La at 2.95 Å. By the cell's stress and the host's bulk modulus, each atom of Pt would shrink the crystal by 0.3 Å³, or 2% of a mean atom's volume. The Pt has next to no moment.", "On Pd2 the Pt would change the volume by +0.2 Å³, and has 2 Zn at 2.65 Å, 4 Pd at 2.81 Å and 4 La at 3.04 to 3.16 Å. On Zn it would change the volume by +1.1 Å³, and has 6 Pd at 2.75 Å. On La it would change the volume by −17.2 Å³, and has 9 Pd at 2.67 to 3.00 Å, 1 La at 3.36 Å and 4 Zn at 3.53 Å.", "No site between the atoms was calculated. Each cell was relaxed again after the Pt had been pushed 0.3 Å off its place, so that no symmetry could hold it. That gained no more than 0.02 eV. A lower form may still have been missed. Zero-point motion and the entropy of vibrations are left out."]}, "run_times": {"this_property": ["Choice of a supercell: 2 s on 16 vCPUs (AMD EPYC).", "r²SCAN single point, 11 runs: from 18 s (23 atoms, 300 k-points) to 3.9 min (69 atoms, 100 k-points) on 16 vCPUs (AMD EPYC), summing to 16 min.", "r²SCAN relaxation in a fixed cell, 12 runs (69 atoms, 16 k-points): from 28 s (3 steps) to 3.9 min (6 steps) on 16 vCPUs (AMD EPYC), summing to 18 min.", "Together these used 9.3 vCPU-hours.", "Its runs, timed or not, include those on the perfect crystal, but not any shared ones behind its elements' energies and its competing phases."]}}